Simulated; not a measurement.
{"formula": "Na4SeO5", "space_group": "I4", "property": "relaxed structure and formation energy", "method": {"name": "r²SCAN", "program": "dft", "known_error": "On oxides and halides in our tests, it missed measured formation enthalpies by 0.07 eV per atom and volumes by 1% on average. Its competing phases and elements may have used any of our builds. Put on one zero, their energies agreed within 0.13 meV per atom in nine of ten, but about one magnetic run in fifty ended in another state."}, "notes": ["A learned potential took the relaxation's first steps, and DFT finished it. No distortion of lower symmetry was looked for, except any that an order of spins or orbitals brings, so the crystal may be unstable against one.", "The hull is built from a list of measured and predicted phases of these elements, in the same method. Most of those were relaxed by a learned potential and then loosely by DFT, which in a few left the potential's cell as it was.", "A label such as O1 counts that element's sites, in the structure's order.", "The formation energy is relative to bcc Na, trigonal Se and O₂ molecules.", "The gap in r²SCAN is typically 20 to 30% too narrow, by our tests."], "structure": {"cell": {"a": 7.067, "c": 4.869}, "sites": [["Na", "8c", 0.0977, 0.2962, 0], ["Se", "2a", 0, 0, 0.4555], ["O", "2a", 0, 0, 0.1072], ["O", "8c", 0.0728, 0.2373, 0.5207]], "relaxed_in": "r²SCAN", "before_relaxation": {"source": "a calculated one from the Alexandria database", "space_group": "I4", "cell": {"a": 7.227, "c": 4.969}, "sites": [["Na", "8c", 0.1036, 0.2933, 0], ["Se", "2a", 0, 0, 0.4587], ["O", "2a", 0, 0, 0.1111], ["O", "8c", 0.0702, 0.2365, 0.5239]]}}, "values": {"formation_energy_eV_per_atom": -1.476, "energy_above_hull_meV_per_atom": 10, "cohesive_energy_eV_per_atom": 3.58, "band_gap_eV": 2.08, "gap_is_direct": false, "least_direct_gap_eV": 2.32, "density_g_per_cm3": 3.43, "volume_Å3_per_atom": 12.16, "magnetic_order": "none", "dimensions_of_bonding": 3, "is_polar": true, "nearest_neighbours_Å": {"Se–O": 1.7, "Na–O": 2.27}, "neighbours": {"Na": "6 O at 2.27 to 2.71 Å", "Se": "5 O (1 at 1.70 and 4 at 1.78 Å) [SeO₅ square pyramid]", "O1": "1 Se at 1.70 Å and 4 Na at 2.27 Å", "O2": "1 Se at 1.78 Å and 5 Na at 2.28 to 2.71 Å"}, "shortest_distances_of_other_pairs_Å": {"Na–Na": 3.12}, "lowest_mixture_of_other_formulas": [{"formula": "Na12(SeO6)(SeO4)3", "space_group": "Pnma", "share_of_atoms": 0.85, "formation_energy_eV_per_atom": -1.485, "structure_is_from": "the Materials Project"}, {"formula": "Na2O", "space_group": "Fm-3m", "share_of_atoms": 0.15, "formation_energy_eV_per_atom": -1.356, "structure_is_from": "the Materials Project"}], "energy_above_that_mixture_meV_per_atom": -11}, "notes_on_the_results": {"notes": ["Through its 6 O, Na shares edges with 9 Na and 2 Se, and corners with 5 Na (Na–O–Na 153 to 159°) and 2 Se. Through its 5 O, Se shares edges with 8 Na, and corners with 8 Na.", "The crystal lies 10 meV per atom above another structure of this formula, one from the Materials Project in space group P-1. That structure has a formation energy of −1.486 eV per atom and 12.1 Å³ per atom, and is listed with 40 atoms in its primitive cell. On its own mesh of k-points, that structure's gap is 2.1 eV in r²SCAN.", "No moments survive from a start with parallel spins.", "The band gap is indirect, from the zone-boundary point k = (1, 0, 0) to Γ. The least direct gap lies at Γ. Here k is in the reciprocal axes of the conventional cell."]}, "run_times": {"relaxation_and_ground_state": ["The learned potential PET-MAD, first guess at the structure, which DFT may not use (10 atoms): 12 s on 4 vCPUs (AMD EPYC).", "r²SCAN single point, 2 runs (10 atoms): 10 s (320 k-points) and 13 s (96 k-points, spin-polarised) on 4 vCPUs (Intel Xeon).", "r²SCAN relaxation (10 atoms, 96 k-points, 6 steps): 23 s on 4 vCPUs (Intel Xeon).", "r²SCAN single point with band energies, 2 runs (10 atoms, 96 k-points): 9 s (bands at 6 k-points) and 18 s (bands at 91 k-points) on 4 vCPUs (Intel Xeon).", "Together these used 5.7 vCPU-minutes."]}}